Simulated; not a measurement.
{"formula": "SrCa(CO3)2", "space_group": "C2/c", "property": "effective masses", "method": {"name": "r²SCAN without spin–orbit coupling or phonons, as the bare bands' conductivity masses, averaged over each edge's carriers at 300 K", "program": "The DFT code and BoltzTraP2 26.3.1", "known_error": "In our tests against HSE06 with spin–orbit coupling, r²SCAN's mean masses were 8% off for the electrons of 12 semiconductors and 13% off for the holes of nine, which were mostly too light."}, "notes": ["A carrier's mass is the harmonic mean over directions.", "The distance to the next band is the least at one k-point, among the states within 0.1 eV of the edge.", "Coordinates of k are in the reciprocal axes of the conventional cell.", "The remaining notes are on the crystal's structure and ground state.", "The gap in r²SCAN is typically 20 to 30% too narrow, by our tests."], "caution": "The crystal's structure or ground state is in some doubt; see the notes after the results.", "values": {"electron_mass_mₑ": 2.0, "electron_masses_by_direction_mₑ": {"at 16° from the normal to the ab plane": 1.3, "along b": 2.6, "at 16° from a": 2.9}, "electron_density_of_states_mass_mₑ": 3.2, "effective_density_of_conduction_states_at_300_K_per_cm3": 1.4e+20, "conduction_bottom_at": "near k = (0.48, 0, −0.42)", "distance_to_the_next_conduction_band_eV": 0.28, "hole_mass_mₑ": 2.5, "hole_masses_by_direction_mₑ": {"along b": 1.7, "at 2° from [101]": 1.8, "at 16° from [10−1]": 14}, "hole_density_of_states_mass_mₑ": 3.5, "effective_density_of_valence_states_at_300_K_per_cm3": 1.7e+20, "valence_top_at": "zone-boundary point k = (0, 1, 0)", "distance_to_the_next_valence_band_eV": 0.45}, "structure": {"cell": {"a": 8.315, "b": 9.761, "c": 6.556, "beta": 109.87}, "sites": [["Sr", "4e", 0, 0.1485, 0.25], ["Ca", "4e", 0, 0.5958, 0.25], ["C", "8f", 0.2478, 0.1191, 0.7192], ["O", "8f", 0.1062, 0.3807, 0.1269], ["O", "8f", 0.1638, 0.2308, 0.6614], ["O", "8f", 0.1934, 0.0073, 0.6145]], "relaxed_in": "r²SCAN", "starting_structure": "a calculated one from the Alexandria database"}, "ground_state": {"method": "r²SCAN", "program": "dft", "energy_above_hull_meV_per_atom": 15, "magnetic_order": "none"}, "notes_on_the_results": {"notes": ["The remaining notes are on the crystal's structure and ground state.", "Another structure of this formula, one from the Materials Project in space group Pmc2_1, lies 13 meV per atom below the crystal."]}, "run_times": {"this_property": ["r²SCAN single point with band energies, 5 runs (20 atoms, 45 k-points): from 10 s (bands at 63 k-points) to 51 s (bands at 320 k-points) on 16 vCPUs, summing to 2.2 min.", "r²SCAN single point with band energies (20 atoms, 45 k-points, bands at 1 k-point): 8 s on 4 vCPUs (AMD EPYC).", "BoltzTraP2, band interpolation and Boltzmann transport (20 atoms, 4 bands, 574 irreducible k-points): 8 s on 4 vCPUs (AMD EPYC).", "Together these used 36 vCPU-minutes."]}}